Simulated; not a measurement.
{"material": "VH₂ on β-Ga₂O₃(001)", "family": "contacts to zinc oxide and gallium oxide", "design": {"semiconductor": "beta-Ga2O3", "face": "(001)", "contact": "VH2"}, "name": "VH₂ on β-Ga₂O₃(001)", "semiconductor": "beta-Ga2O3", "semiconductor_face": "(001)", "contact": "VH2", "contact_structure": "relaxed from COD 1538936", "contact_space_group": "Fm-3m", "spin": "none, so any magnetic order is left out", "terminating_element": null, "segregated_element": null, "method": "Periodic cells of alternating semiconductor and contact, each with two interfaces and its own orientation of the contact, which takes the strain. The learned potential PET-MAD chose each cell's endings and arrangement. The DFT code then relaxed all but the semiconductor's middle in r²SCAN (PAW, 480 eV). A barrier joins r²SCAN's Fermi level to the bulk's HSE06 band edges through the electrostatic potential in that middle. It and the interface energy are means of the cell's two interfaces. The interface energy is against the bulk semiconductor and the strained contact, whose strain energy is the learned potential's, at the chemical potentials given, which are in the middle of any range that is left free, and against the pure element for any added atoms. That with no reservoir has each cell at the potentials that favour it least, of those that the two crystals allow. A relaxation has settled once its forces are under 0.12 eV/Å and the next step promises under 0.03 eV, or once they are under 0.35 eV/Å and two steps have gained under 0.03 eV.", "check_against_measurements": {"summary": "This method failed its comparison with measurements on such contacts. Against published electron barriers of 28 contacts on ZnO and β-Ga₂O₃, it was 0.57 eV off (root mean square), and 0.28 eV too low on average. The difference between two contacts was 0.75 eV off, which is worse than the 0.25 eV of predicting none, as it makes barriers vary with the metal far more than measured ones do. Compounds and interface energies are unchecked. That comparison came before the search was made to favour stoichiometric faces, and a rerun of most of its cases was still worse than predicting none. The calculated gaps of ZnO and β-Ga₂O₃ are only 2.50 and 4.19 eV, against a measured 3.35 (as quoted in Allen's thesis, University of Canterbury, 2008) and 4.88 (as quoted by Mock et al., Physical Review B 96, 245205, 2017), so hole barriers are probably too low. So these values are this method's, and aren't known to be a real contact's.", "properties": {}}, "notes": ["every interface is clean and at 0 K; the search lets the outer 3 to 4 Å of each crystal mix, which for a reactive metal can take up most or all of the contact, as that may be only 11 Å thick", "the search is short and can miss the lowest arrangement, and the barriers have no image lowering or band bending", "the k-mesh is shifted to leave out the zone's centre, so states at a band's very edge aren't sampled; a negative barrier means that the Fermi level lies in the band, and its size is rough", "in choosing the cells, any more or less O than a stoichiometric face has was priced at whichever end of the semiconductor's range of chemical potentials favours it least"], "caution": "Some of these results are doubtful; see the notes after them.", "electron_barrier_eV": 0.22, "hole_barrier_eV": 3.97, "hse06_band_gap_eV": 4.19, "interface_energy_J_per_m2": 1.39, "interface_energy_with_no_reservoir_J_per_m2": 1.56, "values_are": "means over the cells", "cells_without_a_result": 0, "barrier_standard_error_eV": 0.34, "barrier_standard_error_is": "from these cells' scatter", "chemical_potentials_against_the_elements_eV": {"Ga": -2.61, "O": -1.74, "V": -0.35, "H": -0.18}, "cells": [{"contact_face": "(100)", "contact_strains_percent": [3.5, 2.6], "area_angstrom2": 74.5, "formula": "H96Ga64O96V56", "electron_barrier_eV": -0.12, "hole_barrier_eV": 4.31, "interface_energy_J_per_m2": 1.1, "k_mesh": [4, 2, 1], "largest_force_eV_per_angstrom": 0.082, "relaxation_settled": true, "thickest_mixed_layer_angstrom": 0.0, "contact_atoms": 152, "contact_atoms_over_3.6_angstrom_from_the_semiconductors": 96, "structure_from_the_learned_potential": {"lattice_angstrom": [[-6.077, 0.0, 0.0], [0.0, -12.256, 0.0], [-3.025, 6.038, 36.336]], "species": ["H", "H", "H", "H", "H", "H", "H", "H", "H", "H", "H", "H", "H", "H", "H", "H", "V", "V", "V", "V", "V", "V", "V", "V", "H", "H", "H", "H", "H", "H", "H", "H", "H", "H", "H", "H", "H", "H", "H", "H", "V", "V", "V", "V", "V", "V", "V", "V", "O", "O", "O", "O", "Ga", "Ga", "Ga", "Ga", "O", "O", "O", "O", "Ga", "Ga", "Ga", "Ga", "O", "O", "O", "O", "O", "O", "O", "O", "Ga", "Ga", "Ga", "Ga", "O", "O", "O", "O", "Ga", "Ga", "Ga", "Ga", "O", "O", "O", "O", "O", "O", "O", "O", "Ga", "Ga", "Ga", "Ga", "O", "O", "O", "O", "Ga", "Ga", "Ga", "Ga", "O", "O", "O", "O", "O", "O", "O", "O", "Ga", "Ga", "Ga", "Ga", "O", "O", "O", "O", "Ga", "Ga", "Ga", "Ga", "O", "O", "O", "O", "O", "O", "O", "O", "Ga", "Ga", "Ga", "Ga", "O", "O", "O", "O", "Ga", "Ga", "Ga", "Ga", "O", "O", "O", "O", "O", "O", "O", "O", "Ga", "Ga", "Ga", "Ga", "O", "O", "O", "O", "Ga", "Ga", "Ga", "Ga", "O", "O", "O", "O", "O", "O", "O", "O", "Ga", "Ga", "Ga", "Ga", "O", "O", "O", "O", "Ga", "Ga", "Ga", "Ga", "O", "O", "O", "O", "O", "O", "O", "O", "Ga", "Ga", "Ga", "Ga", "O", "O", "O", "O", "Ga", "Ga", "Ga", "Ga", "O", "O", "O", "O", "V", "V", "V", "V", "V", "V", "V", "V", "H", "H", "H", "H", "H", "H", "H", "H", "H", "H", "H", "H", "H", "H", "H", "H", "V", "V", "V", "V", "V", "V", "V", "V", "H", "H", "H", "H", "H", "H", "H", "H", "H", "H", "H", "H", "H", "H", "H", "H", "V", "V", "V", "V", "V", "V", "V", "V", "H", "H", "H", "H", "H", "H", "H", "H", "H", "H", "H", "H", "H", "H", "H", "H", "V", "V", "V", "V", "V", "V", "V", "V", "H", "H", "H", "H", "H", "H", "H", "H", "H", "H", "H", "H", "H", "H", "H", "H", "V", "V", "V", "V", "V", "V", "V", "V"], "cartesian_positions_angstrom": [[-2.313, -5.932, -15.126], [-5.351, -5.932, -15.126], [-2.248, -12.06, -15.125], [-5.286, -12.06, -15.125], [-0.753, -1.347, -15.093], [-3.791, -1.347, -15.093], [-0.771, -7.474, -15.094], [-3.81, -7.474, -15.094], [-0.779, -4.383, -15.098], [-3.818, -4.383, -15.098], [-3.785, -10.511, -15.098], [-0.746, -10.511, -15.098], [-2.286, -2.874, -15.081], [-5.325, -2.874, -15.081], [-5.311, -9.002, -15.082], [-2.272, -9.002, -15.082], [-3.842, -5.895, -14.104], [-0.804, -5.895, -14.104], [-3.759, -12.023, -14.103], [-0.721, -12.023, -14.103], [-0.772, -2.894, -14.035], [-3.81, -2.894, -14.035], [-0.749, -9.022, -14.037], [-3.787, -9.022, -14.037], [-3.867, -7.426, -13.128], [-0.829, -7.426, -13.128], [-0.683, -1.297, -13.126], [-3.721, -1.297, -13.126], [-2.227, -11.914, -13.117], [-5.265, -11.914, -13.117], [-5.372, -5.786, -13.119], [-2.334, -5.786, -13.119], [-3.899, -4.412, -12.995], [-0.861, -4.412, -12.995], [-0.661, -10.54, -12.996], [-3.699, -10.54, -12.996], [-5.315, -8.99, -12.982], [-2.277, -8.99, -12.982], [-2.283, -2.863, -12.981], [-5.321, -2.863, -12.981], [-2.188, -1.238, -12.199], [-5.226, -1.238, -12.199], [-2.363, -7.364, -12.2], [-5.401, -7.364, -12.2], [-2.409, -4.393, -11.898], [-5.447, -4.393, -11.898], [-5.185, -10.521, -11.896], [-2.147, -10.521, -11.897], [-2.053, -12.17, -10.756], [-5.092, -12.17, -10.756], [-2.504, -6.044, -10.756], [-5.543, -6.044, -10.756], [-3.687, -2.27, -10.519], [-0.649, -2.27, -10.519], [-3.903, -8.395, -10.52], [-0.865, -8.395, -10.519], [-3.962, -4.101, -10.49], [-0.924, -4.101, -10.49], [-3.632, -10.227, -10.49], [-0.593, -10.228, -10.49], [-1.165, -5.684, -9.436], [-4.203, -5.684, -9.436], [-3.399, -11.813, -9.44], [-0.361, -11.814, -9.439], [-3.361, -1.423, -8.842], [-0.324, -1.424, -8.842], [-4.232, -7.55, -8.842], [-1.193, -7.55, -8.841], [-5.832, -5.477, -8.136], [-4.801, -11.606, -8.136], [-1.764, -11.606, -8.136], [-2.794, -5.477, -8.136], [-5.959, -7.438, -7.412], [-2.921, -7.439, -7.413], [-4.676, -1.31, -7.414], [-1.638, -1.31, -7.414], [-3.038, -9.353, -7.242], [-1.52, -3.223, -7.242], [0.0, -9.352, -7.242], [-4.558, -3.223, -7.242], [-6.068, -4.16, -6.804], [-3.03, -4.159, -6.805], [-4.567, -10.288, -6.805], [-1.528, -10.289, -6.804], [-4.477, -7.078, -6.285], [-3.12, -0.95, -6.285], [-1.439, -7.079, -6.285], [-0.081, -0.95, -6.285], [-4.556, -10.767, -5.058], [-3.04, -4.639, -5.058], [-1.518, -10.767, -5.058], [-0.002, -4.639, -5.058], [-4.557, -7.505, -4.484], [-3.038, -1.377, -4.484], [-1.519, -7.505, -4.484], [0.0, -1.377, -4.484], [-4.557, -2.371, -4.196], [-3.038, -8.498, -4.196], [-1.519, -2.371, -4.196], [0.0, -8.498, -4.196], [-4.557, -4.28, -3.866], [-3.038, -10.408, -3.866], [-1.519, -4.28, -3.866], [0.0, -10.408, -3.866], [-4.557, -6.171, -3.178], [-3.038, -0.043, -3.178], [-1.519, -6.171, -3.178], [0.0, -0.043, -3.178], [-4.557, -10.242, -2.462], [-3.038, -4.115, -2.462], [-1.519, -10.242, -2.462], [0.0, -4.115, -2.462], [-4.557, -12.133, -1.775], [-3.038, -6.005, -1.775], [-1.519, -12.133, -1.775], [0.0, -6.005, -1.775], [-4.557, -1.787, -1.445], [-3.038, -7.915, -1.445], [-1.519, -1.787, -1.445], [0.0, -7.915, -1.445], [-4.557, -8.908, -1.156], [-3.038, -2.78, -1.156], [-1.519, -8.908, -1.156], [0.0, -2.78, -1.156], [-4.557, -5.652, -0.616], [-3.038, -11.78, -0.616], [-1.519, -5.652, -0.616], [0.0, -11.78, -0.616], [-4.557, -9.376, 0.616], [-3.038, -3.248, 0.616], [-1.519, -9.376, 0.616], [0.0, -3.248, 0.616], [-4.557, -6.119, 1.156], [-3.038, -12.247, 1.156], [-1.519, -6.119, 1.156], [0.0, -12.247, 1.156], [-4.557, -0.985, 1.445], [-3.038, -7.113, 1.445], [-1.519, -0.985, 1.445], [0.0, -7.113, 1.445], [-4.557, -2.894, 1.775], [-3.038, -9.022, 1.775], [-1.519, -2.894, 1.775], [0.0, -9.022, 1.775], [-4.557, -4.785, 2.462], [-3.038, -10.913, 2.462], [-1.519, -4.785, 2.462], [0.0, -10.913, 2.462], [-4.557, -8.857, 3.178], [-3.038, -2.729, 3.178], [-1.519, -8.857, 3.178], [0.0, -2.729, 3.178], [-4.557, -10.747, 3.866], [-3.038, -4.619, 3.866], [-1.519, -10.747, 3.866], [0.0, -4.619, 3.866], [-4.557, -0.401, 4.196], [-3.038, -6.529, 4.196], [-1.519, -0.401, 4.196], [0.0, -6.529, 4.196], [-4.557, -7.522, 4.484], [-3.038, -1.394, 4.484], [-1.519, -7.522, 4.484], [0.0, -1.394, 4.484], [-4.555, -4.261, 5.058], [-3.04, -10.389, 5.058], [-1.517, -4.261, 5.058], [-0.002, -10.389, 5.058], [-4.477, -7.948, 6.285], [-3.119, -1.819, 6.285], [-1.439, -7.948, 6.285], [-0.081, -1.819, 6.286], [-3.029, -10.87, 6.804], [-6.067, -10.87, 6.804], [-4.565, -4.739, 6.805], [-1.527, -4.739, 6.805], [-3.037, -5.675, 7.241], [0.002, -5.675, 7.241], [-1.519, -11.804, 7.244], [-4.557, -11.804, 7.244], [-5.96, -7.588, 7.412], [-2.921, -7.589, 7.412], [-1.637, -1.462, 7.415], [-4.675, -1.462, 7.415], [-4.8, -3.419, 8.133], [-2.796, -9.548, 8.133], [-1.76, -3.419, 8.133], [-5.835, -9.548, 8.133], [-1.197, -7.477, 8.841], [-4.235, -7.477, 8.841], [-0.32, -1.348, 8.843], [-3.359, -1.347, 8.843], [-4.206, -9.343, 9.432], [-1.168, -9.343, 9.432], [-3.398, -3.212, 9.438], [-0.36, -3.212, 9.439], [-0.926, -10.927, 10.484], [-3.964, -10.927, 10.484], [-3.627, -4.802, 10.486], [-0.588, -4.803, 10.486], [-0.868, -6.634, 10.519], [-3.906, -6.633, 10.519], [-3.689, -0.503, 10.521], [-0.65, -0.503, 10.521], [-2.05, -2.86, 10.757], [-5.088, -2.86, 10.757], [-5.54, -8.985, 10.758], [-2.503, -8.985, 10.759], [-5.449, -10.636, 11.893], [-2.144, -4.509, 11.893], [-5.182, -4.509, 11.893], [-2.41, -10.636, 11.893], [-2.189, -1.535, 12.198], [-5.228, -1.535, 12.198], [-5.401, -7.662, 12.198], [-2.362, -7.662, 12.198], [-5.317, -12.165, 12.976], [-2.279, -12.165, 12.976], [-5.312, -6.037, 12.979], [-2.274, -6.037, 12.979], [-0.859, -10.616, 12.99], [-3.695, -4.488, 12.99], [-0.656, -4.488, 12.99], [-3.897, -10.616, 12.99], [-5.259, -3.112, 13.114], [-2.22, -3.112, 13.114], [-5.367, -9.239, 13.115], [-2.328, -9.239, 13.115], [-0.685, -1.471, 13.124], [-3.723, -1.471, 13.124], [-0.829, -7.599, 13.125], [-3.867, -7.599, 13.125], [-0.768, -12.13, 14.034], [-3.807, -12.13, 14.034], [-3.784, -6.002, 14.036], [-0.746, -6.002, 14.036], [-0.714, -3.002, 14.099], [-3.753, -3.002, 14.099], [-0.8, -9.13, 14.1], [-3.838, -9.13, 14.1], [-2.283, -12.152, 15.081], [-5.321, -12.152, 15.081], [-5.307, -6.024, 15.082], [-2.269, -6.024, 15.082], [-0.77, -10.644, 15.098], [-0.737, -4.516, 15.098], [-3.776, -4.516, 15.098], [-3.809, -10.644, 15.098], [-0.744, -1.424, 15.093], [-3.782, -1.424, 15.093], [-0.763, -7.553, 15.094], [-3.801, -7.553, 15.094], [-5.281, -2.965, 15.125], [-2.242, -2.965, 15.125], [-5.347, -9.094, 15.126], [-2.308, -9.094, 15.126], [-2.262, -4.5, 16.125], [-2.268, -1.426, 16.107], [-2.286, -10.629, 16.125], [-2.279, -7.554, 16.108], [-5.301, -4.5, 16.125], [-5.306, -1.426, 16.107], [-5.324, -10.629, 16.125], [-5.317, -7.554, 16.108], [-2.266, -6.031, 17.14], [-2.266, -2.961, 17.14], [-2.275, -12.159, 17.14], [-2.276, -9.089, 17.14], [-5.305, -6.031, 17.14], [-5.304, -2.961, 17.14], [-5.313, -12.159, 17.14], [-5.314, -9.089, 17.14], [-3.782, -4.495, 17.153], [-3.788, -1.43, 17.145], [-3.802, -10.623, 17.153], [-3.796, -7.558, 17.146], [-0.744, -4.495, 17.153], [-0.749, -1.43, 17.145], [-0.764, -10.623, 17.153], [-0.758, -7.558, 17.146], [-0.748, -2.958, 18.164], [-0.757, -12.156, 18.172], [-0.757, -9.086, 18.164], [-0.748, -6.028, 18.172], [-3.786, -2.958, 18.164], [-3.795, -12.156, 18.172], [-3.796, -9.086, 18.164], [-3.786, -6.028, 18.172], [-0.74, -4.493, 19.184], [-0.753, -1.431, 19.191], [-0.76, -10.621, 19.184], [-0.745, -7.559, 19.192], [-3.778, -4.493, 19.184], [-3.791, -1.431, 19.191], [-3.798, -10.621, 19.184], [-3.783, -7.559, 19.192], [-2.267, -2.958, 19.197], [-2.276, -12.155, 19.196], [-2.275, -9.086, 19.197], [-2.266, -6.027, 19.196], [-5.305, -2.958, 19.197], [-5.314, -12.155, 19.196], [-5.313, -9.086, 19.197], [-5.304, -6.027, 19.196], [-5.312, -1.432, 20.227], [-5.32, -10.613, 20.21], [-5.302, -7.56, 20.228], [-5.296, -4.485, 20.21], [-2.274, -1.432, 20.227], [-2.282, -10.613, 20.21], [-2.264, -7.56, 20.228], [-2.258, -4.485, 20.21]]}, "structure_relaxed_in_r2scan": {"lattice_angstrom": [[-6.077, 0.0, 0.0], [0.0, -12.256, 0.0], [-3.031, 6.04, 36.348]], "species": ["H", "H", "H", "H", "H", "H", "H", "H", "H", "H", "H", "H", "H", "H", "H", "H", "V", "V", "V", "V", "V", "V", "V", "V", "H", "H", "H", "H", "H", "H", "H", "H", "H", "H", "H", "H", "H", "H", "H", "H", "V", "V", "V", "V", "V", "V", "V", "V", "O", "O", "O", "O", "Ga", "Ga", "Ga", "Ga", "O", "O", "O", "O", "Ga", "Ga", "Ga", "Ga", "O", "O", "O", "O", "O", "O", "O", "O", "Ga", "Ga", "Ga", "Ga", "O", "O", "O", "O", "Ga", "Ga", "Ga", "Ga", "O", "O", "O", "O", "O", "O", "O", "O", "Ga", "Ga", "Ga", "Ga", "O", "O", "O", "O", "Ga", "Ga", "Ga", "Ga", "O", "O", "O", "O", "O", "O", "O", "O", "Ga", "Ga", "Ga", "Ga", "O", "O", "O", "O", "Ga", "Ga", "Ga", "Ga", "O", "O", "O", "O", "O", "O", "O", "O", "Ga", "Ga", "Ga", "Ga", "O", "O", "O", "O", "Ga", "Ga", "Ga", "Ga", "O", "O", "O", "O", "O", "O", "O", "O", "Ga", "Ga", "Ga", "Ga", "O", "O", "O", "O", "Ga", "Ga", "Ga", "Ga", "O", "O", "O", "O", "O", "O", "O", "O", "Ga", "Ga", "Ga", "Ga", "O", "O", "O", "O", "Ga", "Ga", "Ga", "Ga", "O", "O", "O", "O", "O", "O", "O", "O", "Ga", "Ga", "Ga", "Ga", "O", "O", "O", "O", "Ga", "Ga", "Ga", "Ga", "O", "O", "O", "O", "V", "V", "V", "V", "V", "V", "V", "V", "H", "H", "H", "H", "H", "H", "H", "H", "H", "H", "H", "H", "H", "H", "H", "H", "V", "V", "V", "V", "V", "V", "V", "V", "H", "H", "H", "H", "H", "H", "H", "H", "H", "H", "H", "H", "H", "H", "H", "H", "V", "V", "V", "V", "V", "V", "V", "V", "H", "H", "H", "H", "H", "H", "H", "H", "H", "H", "H", "H", "H", "H", "H", "H", "V", "V", "V", "V", "V", "V", "V", "V", "H", "H", "H", "H", "H", "H", "H", "H", "H", "H", "H", "H", "H", "H", "H", "H", "V", "V", "V", "V", "V", "V", "V", "V"], "cartesian_positions_angstrom": [[-2.32, -5.942, -15.12], [-5.358, -5.942, -15.12], [-2.239, -12.07, -15.12], [-5.277, -12.07, -15.12], [-0.74, -1.363, -15.098], [-3.778, -1.363, -15.098], [-0.78, -7.491, -15.098], [-3.819, -7.491, -15.098], [-0.774, -4.386, -15.074], [-3.813, -4.386, -15.074], [-3.784, -10.514, -15.074], [-0.746, -10.514, -15.074], [-2.274, -2.884, -15.06], [-5.312, -2.884, -15.06], [-5.323, -9.012, -15.06], [-2.285, -9.012, -15.06], [-3.847, -5.92, -14.098], [-0.809, -5.92, -14.098], [-3.749, -12.048, -14.098], [-0.711, -12.048, -14.098], [-0.753, -2.899, -14.011], [-3.792, -2.899, -14.011], [-0.767, -9.026, -14.011], [-3.805, -9.026, -14.011], [-3.885, -7.421, -13.102], [-0.847, -7.421, -13.102], [-0.673, -1.293, -13.102], [-3.711, -1.293, -13.102], [-2.215, -11.881, -13.124], [-5.253, -11.881, -13.124], [-5.382, -5.753, -13.124], [-2.343, -5.753, -13.124], [-3.903, -4.4, -12.978], [-0.865, -4.4, -12.978], [-0.655, -10.528, -12.978], [-3.693, -10.528, -12.978], [-5.32, -8.965, -12.951], [-2.282, -8.965, -12.951], [-2.276, -2.836, -12.952], [-5.314, -2.836, -12.952], [-2.183, -1.175, -12.222], [-5.222, -1.175, -12.222], [-2.375, -7.303, -12.222], [-5.413, -7.303, -12.222], [-2.414, -4.397, -11.906], [-5.452, -4.397, -11.906], [-5.182, -10.526, -11.906], [-2.144, -10.526, -11.906], [-2.042, -12.18, -10.716], [-5.08, -12.18, -10.716], [-2.516, -6.052, -10.716], [-5.555, -6.052, -10.716], [-3.676, -2.271, -10.559], [-0.638, -2.271, -10.559], [-3.92, -8.399, -10.559], [-0.882, -8.399, -10.559], [-3.979, -4.094, -10.446], [-0.941, -4.094, -10.446], [-3.617, -10.222, -10.446], [-0.579, -10.222, -10.446], [-1.101, -5.71, -9.468], [-4.139, -5.71, -9.467], [-3.457, -11.838, -9.467], [-0.419, -11.838, -9.467], [-3.353, -1.433, -8.809], [-0.315, -1.433, -8.809], [-4.243, -7.561, -8.809], [-1.205, -7.561, -8.809], [-5.835, -5.479, -8.098], [-4.8, -11.607, -8.098], [-1.761, -11.607, -8.098], [-2.796, -5.479, -8.098], [-5.926, -7.418, -7.425], [-2.888, -7.418, -7.425], [-4.708, -1.29, -7.425], [-1.67, -1.29, -7.425], [-3.011, -9.326, -7.148], [-1.546, -3.199, -7.148], [0.027, -9.327, -7.148], [-4.585, -3.199, -7.148], [-6.097, -4.163, -6.808], [-3.059, -4.163, -6.808], [-4.537, -10.291, -6.808], [-1.499, -10.291, -6.808], [-4.457, -7.059, -6.256], [-3.139, -0.931, -6.256], [-1.419, -7.059, -6.256], [-0.101, -0.931, -6.256], [-4.552, -10.751, -5.029], [-3.044, -4.623, -5.029], [-1.513, -10.751, -5.029], [-0.006, -4.623, -5.029], [-4.557, -7.505, -4.484], [-3.038, -1.377, -4.484], [-1.519, -7.505, -4.484], [0.0, -1.377, -4.484], [-4.557, -2.371, -4.196], [-3.038, -8.498, -4.196], [-1.519, -2.371, -4.196], [0.0, -8.498, -4.196], [-4.557, -4.28, -3.866], [-3.038, -10.408, -3.866], [-1.519, -4.28, -3.866], [0.0, -10.408, -3.866], [-4.557, -6.171, -3.178], [-3.038, -0.043, -3.178], [-1.519, -6.171, -3.178], [0.0, -0.043, -3.178], [-4.557, -10.242, -2.462], [-3.038, -4.115, -2.462], [-1.519, -10.242, -2.462], [0.0, -4.115, -2.462], [-4.557, -12.133, -1.775], [-3.038, -6.005, -1.775], [-1.519, -12.133, -1.775], [0.0, -6.005, -1.775], [-4.557, -1.787, -1.445], [-3.038, -7.915, -1.445], [-1.519, -1.787, -1.445], [0.0, -7.915, -1.445], [-4.557, -8.908, -1.156], [-3.038, -2.78, -1.156], [-1.519, -8.908, -1.156], [0.0, -2.78, -1.156], [-4.557, -5.652, -0.616], [-3.038, -11.78, -0.616], [-1.519, -5.652, -0.616], [0.0, -11.78, -0.616], [-4.557, -9.376, 0.616], [-3.038, -3.248, 0.616], [-1.519, -9.376, 0.616], [0.0, -3.248, 0.616], [-4.557, -6.119, 1.156], [-3.038, -12.247, 1.156], [-1.519, -6.119, 1.156], [0.0, -12.247, 1.156], [-4.557, -0.985, 1.445], [-3.038, -7.113, 1.445], [-1.519, -0.985, 1.445], [0.0, -7.113, 1.445], [-4.557, -2.894, 1.775], [-3.038, -9.022, 1.775], [-1.519, -2.894, 1.775], [0.0, -9.022, 1.775], [-4.557, -4.785, 2.462], [-3.038, -10.913, 2.462], [-1.519, -4.785, 2.462], [0.0, -10.913, 2.462], [-4.557, -8.857, 3.178], [-3.038, -2.729, 3.178], [-1.519, -8.857, 3.178], [0.0, -2.729, 3.178], [-4.557, -10.747, 3.866], [-3.038, -4.619, 3.866], [-1.519, -10.747, 3.866], [0.0, -4.619, 3.866], [-4.557, -0.401, 4.196], [-3.038, -6.529, 4.196], [-1.519, -0.401, 4.196], [0.0, -6.529, 4.196], [-4.557, -7.522, 4.484], [-3.038, -1.394, 4.484], [-1.519, -7.522, 4.484], [0.0, -1.394, 4.484], [-4.552, -4.276, 5.029], [-3.044, -10.405, 5.029], [-1.513, -4.276, 5.029], [-0.006, -10.405, 5.029], [-4.456, -7.97, 6.256], [-3.138, -1.842, 6.256], [-1.418, -7.97, 6.256], [-0.1, -1.842, 6.256], [-3.058, -10.866, 6.807], [-6.096, -10.866, 6.807], [-4.536, -4.738, 6.807], [-1.498, -4.738, 6.807], [-3.01, -5.702, 7.147], [0.028, -5.702, 7.147], [-1.545, -11.83, 7.147], [-4.584, -11.83, 7.147], [-5.924, -7.611, 7.424], [-2.886, -7.611, 7.424], [-1.669, -1.483, 7.424], [-4.708, -1.483, 7.424], [-4.798, -3.422, 8.098], [-2.795, -9.55, 8.097], [-1.76, -3.422, 8.098], [-5.833, -9.55, 8.097], [-1.203, -7.468, 8.808], [-4.241, -7.469, 8.808], [-0.313, -1.34, 8.808], [-3.351, -1.341, 8.808], [-4.137, -9.319, 9.466], [-1.098, -9.319, 9.466], [-3.455, -3.191, 9.466], [-0.416, -3.191, 9.466], [-0.938, -10.936, 10.444], [-3.976, -10.936, 10.444], [-3.614, -4.808, 10.444], [-0.576, -4.808, 10.444], [-0.879, -6.631, 10.558], [-3.917, -6.631, 10.558], [-3.673, -0.503, 10.558], [-0.635, -0.503, 10.558], [-2.039, -2.849, 10.714], [-5.078, -2.849, 10.714], [-5.552, -8.977, 10.714], [-2.514, -8.977, 10.714], [-5.449, -10.632, 11.904], [-2.141, -4.504, 11.904], [-5.18, -4.504, 11.904], [-2.411, -10.632, 11.904], [-2.181, -1.599, 12.221], [-5.219, -1.599, 12.221], [-5.409, -7.727, 12.221], [-2.371, -7.727, 12.221], [-5.311, -12.193, 12.95], [-2.272, -12.193, 12.95], [-5.316, -6.065, 12.95], [-2.278, -6.065, 12.95], [-0.862, -10.629, 12.976], [-3.69, -4.501, 12.976], [-0.652, -4.501, 12.976], [-3.9, -10.629, 12.976], [-5.249, -3.149, 13.122], [-2.211, -3.15, 13.122], [-5.378, -9.277, 13.123], [-2.339, -9.277, 13.123], [-0.67, -1.479, 13.1], [-3.708, -1.479, 13.1], [-0.844, -7.607, 13.101], [-3.882, -7.607, 13.101], [-0.749, -12.129, 14.009], [-3.787, -12.129, 14.009], [-3.801, -6.001, 14.01], [-0.763, -6.001, 14.01], [-0.707, -2.98, 14.096], [-3.746, -2.98, 14.096], [-0.805, -9.108, 14.097], [-3.843, -9.108, 14.097], [-2.269, -12.144, 15.058], [-5.307, -12.144, 15.058], [-5.319, -6.016, 15.058], [-2.28, -6.016, 15.058], [-0.769, -10.642, 15.073], [-0.741, -4.514, 15.073], [-3.779, -4.514, 15.073], [-3.807, -10.642, 15.073], [-0.735, -1.409, 15.097], [-3.773, -1.409, 15.097], [-0.775, -7.537, 15.097], [-3.813, -7.537, 15.097], [-5.273, -2.957, 15.119], [-2.235, -2.957, 15.119], [-5.353, -9.085, 15.119], [-2.315, -9.085, 15.119], [-2.264, -4.501, 16.107], [-2.26, -1.418, 16.112], [-2.283, -10.629, 16.107], [-2.288, -7.546, 16.112], [-5.302, -4.501, 16.107], [-5.298, -1.418, 16.112], [-5.322, -10.629, 16.107], [-5.326, -7.546, 16.112], [-2.272, -6.018, 17.136], [-2.268, -2.958, 17.144], [-2.274, -12.146, 17.135], [-2.278, -9.086, 17.144], [-5.31, -6.018, 17.136], [-5.306, -2.958, 17.144], [-5.312, -12.146, 17.135], [-5.316, -9.086, 17.144], [-3.785, -4.491, 17.148], [-3.782, -1.43, 17.148], [-3.8, -10.619, 17.148], [-3.803, -7.557, 17.149], [-0.747, -4.491, 17.148], [-0.744, -1.43, 17.148], [-0.762, -10.619, 17.148], [-0.765, -7.557, 17.149], [-0.751, -2.953, 18.179], [-0.756, -12.161, 18.169], [-0.756, -9.081, 18.179], [-0.751, -6.033, 18.169], [-3.79, -2.953, 18.179], [-3.794, -12.161, 18.169], [-3.794, -9.081, 18.179], [-3.79, -6.033, 18.169], [-0.745, -4.495, 19.2], [-0.764, -1.429, 19.2], [-0.761, -10.623, 19.2], [-0.743, -7.557, 19.2], [-3.784, -4.495, 19.2], [-3.802, -1.429, 19.2], [-3.799, -10.623, 19.2], [-3.781, -7.557, 19.2], [-2.272, -2.968, 19.213], [-2.278, -12.156, 19.204], [-2.274, -9.096, 19.213], [-2.267, -6.028, 19.204], [-5.31, -2.968, 19.213], [-5.316, -12.156, 19.204], [-5.312, -9.096, 19.213], [-5.306, -6.028, 19.204], [-5.325, -1.44, 20.236], [-5.32, -10.614, 20.241], [-5.296, -7.568, 20.236], [-5.301, -4.486, 20.241], [-2.287, -1.44, 20.236], [-2.282, -10.614, 20.241], [-2.258, -7.568, 20.236], [-2.263, -4.486, 20.241]]}}, {"contact_face": "(110)", "contact_strains_percent": [2.6, -2.4], "area_angstrom2": 74.5, "formula": "H108Ga64O96V55", "electron_barrier_eV": 0.56, "hole_barrier_eV": 3.63, "interface_energy_J_per_m2": 1.68, "rough_electron_barriers_at_the_semiconductors_upper_and_lower_faces_from_the_field_in_its_middle_eV": [0.46, 0.66], "k_mesh": [4, 2, 1], "largest_force_eV_per_angstrom": 0.097, "relaxation_settled": true, "thickest_mixed_layer_angstrom": 0.0, "contact_atoms": 163, "contact_atoms_over_3.6_angstrom_from_the_semiconductors": 112, "structure_from_the_learned_potential": {"lattice_angstrom": [[-6.077, 0.0, 0.0], [0.0, -12.256, 0.0], [-1.447, 1.472, 36.801]], "species": ["V", "V", "H", "H", "H", "H", "H", "H", "H", "H", "V", "V", "H", "H", "V", "V", "H", "H", "H", "H", "H", "H", "V", "V", "H", "H", "H", "H", "H", "H", "V", "V", "H", "H", "V", "V", "H", "H", "V", "V", "H", "H", "H", "H", "V", "V", "H", "H", "H", "H", "V", "V", "H", "H", "O", "O", "O", "O", "Ga", "Ga", "Ga", "Ga", "O", "O", "O", "O", "Ga", "Ga", "Ga", "Ga", "O", "O", "O", "O", "O", "O", "O", "O", "Ga", "Ga", "Ga", "Ga", "O", "O", "O", "O", "Ga", "Ga", "Ga", "Ga", "O", "O", "O", "O", "O", "O", "O", "O", "Ga", "Ga", "Ga", "Ga", "O", "O", "O", "O", "Ga", "Ga", "Ga", "Ga", "O", "O", "O", "O", "O", "O", "O", "O", "Ga", "Ga", "Ga", "Ga", "O", "O", "O", "O", "Ga", "Ga", "Ga", "Ga", "O", "O", "O", "O", "O", "O", "O", "O", "Ga", "Ga", "Ga", "Ga", "O", "O", "O", "O", "Ga", "Ga", "Ga", "Ga", "O", "O", "O", "O", "O", "O", "O", "O", "Ga", "Ga", "Ga", "Ga", "O", "O", "O", "O", "Ga", "Ga", "Ga", "Ga", "O", "O", "O", "O", "O", "O", "O", "O", "Ga", "Ga", "Ga", "Ga", "O", "O", "O", "O", "Ga", "Ga", "Ga", "Ga", "O", "O", "O", "O", "O", "O", "O", "O", "Ga", "Ga", "Ga", "Ga", "O", "O", "O", "O", "Ga", "Ga", "Ga", "Ga", "O", "O", "O", "O", "V", "H", "H", "V", "V", "H", "H", "H", "H", "H", "V", "V", "H", "H", "H", "H", "V", "H", "V", "V", "V", "H", "H", "H", "H", "H", "V", "V", "V", "H", "V", "H", "H", "H", "H", "H", "H", "H", "H", "V", "V", "H", "H", "H", "H", "V", "V", "H", "H", "H", "H", "H", "H", "V", "V", "V", "V", "V", "V", "V", "V", "H", "H", "H", "H", "H", "H", "H", "H", "H", "H", "H", "H", "V", "V", "V", "V", "V", "V", "H", "H", "H", "H", "H", "H", "H", "H", "H", "H", "H", "H", "V", "V", "V", "V", "V", "V", "H", "H", "H", "H", "H", "H", "H", "H", "H", "H", "H", "H"], "cartesian_positions_angstrom": [[-2.507, -5.232, -15.367], [-5.545, -5.232, -15.367], [-0.98, -8.337, -15.375], [-4.018, -8.337, -15.374], [-0.971, -10.32, -15.353], [-4.01, -10.32, -15.354], [-4.028, -6.248, -15.369], [-0.989, -6.249, -15.37], [-3.968, -0.158, -15.318], [-0.929, -0.158, -15.318], [-5.536, -9.335, -15.365], [-2.498, -9.335, -15.365], [-4.026, -4.226, -15.262], [-0.987, -4.226, -15.262], [-2.458, -1.161, -15.253], [-5.496, -1.161, -15.253], [-0.933, -2.173, -15.234], [-3.971, -2.173, -15.234], [-2.554, -6.317, -13.943], [-5.592, -6.317, -13.942], [-2.546, -8.302, -13.903], [-5.585, -8.302, -13.903], [-0.919, -11.344, -13.854], [-3.958, -11.344, -13.856], [-5.546, -4.212, -13.862], [-2.508, -4.212, -13.862], [-5.508, -10.345, -13.873], [-2.47, -10.345, -13.873], [-5.453, -0.097, -13.824], [-2.415, -0.097, -13.825], [-1.024, -7.309, -13.861], [-4.062, -7.308, -13.86], [-5.488, -2.192, -13.744], [-2.45, -2.192, -13.744], [-3.999, -3.206, -13.685], [-0.961, -3.206, -13.684], [-0.675, -0.127, -12.488], [-3.713, -0.128, -12.489], [-2.74, -5.362, -12.455], [-5.778, -5.362, -12.455], [-1.193, -6.359, -12.45], [-4.231, -6.359, -12.449], [-4.178, -10.345, -12.409], [-1.14, -10.345, -12.408], [-5.747, -9.284, -12.423], [-2.709, -9.284, -12.423], [-1.151, -4.284, -12.29], [-4.189, -4.283, -12.291], [-1.158, -8.254, -12.316], [-4.196, -8.255, -12.316], [-2.173, -1.094, -12.244], [-5.211, -1.094, -12.243], [-3.74, -2.16, -12.126], [-0.702, -2.16, -12.126], [-5.898, -5.838, -10.703], [-2.86, -5.838, -10.703], [-4.842, -0.143, -10.657], [-1.804, -0.143, -10.658], [-1.472, -8.833, -10.238], [-4.51, -8.834, -10.238], [-2.872, -2.692, -10.178], [-5.91, -2.692, -10.178], [-6.056, -9.983, -10.11], [-3.018, -9.983, -10.11], [-1.358, -3.711, -9.804], [-4.396, -3.711, -9.802], [-3.225, -11.876, -9.512], [-0.188, -11.875, -9.511], [-4.421, -5.592, -9.46], [-1.383, -5.592, -9.46], [-1.439, -7.55, -8.904], [-4.476, -7.549, -8.904], [-3.096, -1.465, -8.751], [-0.056, -1.465, -8.752], [-1.57, -11.615, -8.157], [-4.607, -11.617, -8.158], [-2.968, -5.517, -8.098], [-6.007, -5.516, -8.098], [-4.595, -1.288, -7.395], [-1.556, -1.288, -7.396], [-3.006, -7.419, -7.424], [-6.044, -7.419, -7.425], [-6.064, -9.332, -7.227], [-3.026, -9.332, -7.228], [-4.572, -3.197, -7.07], [-1.534, -3.197, -7.07], [-1.508, -10.303, -6.821], [-4.546, -10.304, -6.822], [-0.012, -4.172, -6.772], [-3.05, -4.173, -6.772], [-4.532, -7.085, -6.29], [-3.063, -0.883, -6.254], [-1.493, -7.085, -6.29], [-0.026, -0.882, -6.253], [-4.556, -10.742, -5.055], [-3.042, -4.68, -5.026], [-1.518, -10.743, -5.054], [-0.003, -4.68, -5.026], [-4.557, -7.505, -4.484], [-3.038, -1.377, -4.484], [-1.519, -7.505, -4.484], [0.0, -1.377, -4.484], [-4.557, -2.371, -4.196], [-3.038, -8.498, -4.196], [-1.519, -2.371, -4.196], [0.0, -8.498, -4.196], [-4.557, -4.28, -3.866], [-3.038, -10.408, -3.866], [-1.519, -4.28, -3.866], [0.0, -10.408, -3.866], [-4.557, -6.171, -3.178], [-3.038, -0.043, -3.178], [-1.519, -6.171, -3.178], [0.0, -0.043, -3.178], [-4.557, -10.242, -2.462], [-3.038, -4.115, -2.462], [-1.519, -10.242, -2.462], [0.0, -4.115, -2.462], [-4.557, -12.133, -1.775], [-3.038, -6.005, -1.775], [-1.519, -12.133, -1.775], [0.0, -6.005, -1.775], [-4.557, -1.787, -1.445], [-3.038, -7.915, -1.445], [-1.519, -1.787, -1.445], [0.0, -7.915, -1.445], [-4.557, -8.908, -1.156], [-3.038, -2.78, -1.156], [-1.519, -8.908, -1.156], [0.0, -2.78, -1.156], [-4.557, -5.652, -0.616], [-3.038, -11.78, -0.616], [-1.519, -5.652, -0.616], [0.0, -11.78, -0.616], [-4.557, -9.376, 0.616], [-3.038, -3.248, 0.616], [-1.519, -9.376, 0.616], [0.0, -3.248, 0.616], [-4.557, -6.119, 1.156], [-3.038, -12.247, 1.156], [-1.519, -6.119, 1.156], [0.0, -12.247, 1.156], [-4.557, -0.985, 1.445], [-3.038, -7.113, 1.445], [-1.519, -0.985, 1.445], [0.0, -7.113, 1.445], [-4.557, -2.894, 1.775], [-3.038, -9.022, 1.775], [-1.519, -2.894, 1.775], [0.0, -9.022, 1.775], [-4.557, -4.785, 2.462], [-3.038, -10.913, 2.462], [-1.519, -4.785, 2.462], [0.0, -10.913, 2.462], [-4.557, -8.857, 3.178], [-3.038, -2.729, 3.178], [-1.519, -8.857, 3.178], [0.0, -2.729, 3.178], [-4.557, -10.747, 3.866], [-3.038, -4.619, 3.866], [-1.519, -10.747, 3.866], [0.0, -4.619, 3.866], [-4.557, -0.401, 4.196], [-3.038, -6.529, 4.196], [-1.519, -0.401, 4.196], [0.0, -6.529, 4.196], [-4.557, -7.522, 4.484], [-3.038, -1.394, 4.484], [-1.519, -7.522, 4.484], [0.0, -1.394, 4.484], [-4.561, -4.22, 5.033], [-3.032, -10.385, 5.033], [-1.523, -4.229, 5.036], [0.0, -10.39, 5.034], [-4.575, -7.948, 6.263], [-3.013, -1.831, 6.31], [-1.538, -7.961, 6.265], [0.01, -1.826, 6.313], [-6.053, -10.955, 6.748], [-3.025, -10.935, 6.752], [-1.542, -4.681, 6.799], [-4.576, -4.67, 6.796], [-0.016, -5.655, 7.095], [-4.534, -11.889, 7.11], [-3.065, -5.66, 7.102], [-1.504, -11.845, 7.215], [-6.086, -7.527, 7.372], [-3.072, -7.536, 7.378], [-4.538, -1.524, 7.492], [-1.5, -1.519, 7.512], [-0.004, -9.528, 7.998], [-3.104, -9.527, 8.021], [-1.504, -3.408, 8.176], [-4.536, -3.395, 8.172], [-1.558, -7.47, 8.758], [-4.615, -7.532, 8.823], [-3.067, -1.373, 8.967], [-0.052, -1.379, 8.986], [-1.527, -9.36, 9.08], [-4.61, -9.438, 9.291], [-2.937, -3.352, 9.566], [-5.975, -3.334, 9.568], [-4.855, -11.246, 9.696], [-5.927, -5.247, 9.858], [-2.904, -5.261, 9.87], [-1.845, -11.089, 9.872], [-3.369, -0.035, 10.287], [-1.368, -6.262, 10.294], [-4.418, -6.286, 10.304], [-0.261, 0.003, 10.333], [-4.4, -3.143, 10.835], [-1.37, -3.163, 10.837], [-0.699, -9.013, 10.825], [-3.638, -9.06, 10.878], [-2.154, -9.894, 11.56], [-5.425, -6.813, 12.35], [-2.406, -6.799, 12.384], [-0.871, -7.829, 12.436], [-3.938, -7.849, 12.457], [-2.665, -4.734, 12.47], [-5.694, -4.734, 12.472], [-5.186, -0.826, 12.534], [-5.2, -10.995, 12.568], [-2.132, -0.802, 12.598], [-4.255, -3.643, 12.589], [-1.222, -3.649, 12.592], [-2.699, -2.635, 12.614], [-5.743, -2.651, 12.62], [-5.41, -8.89, 12.617], [-2.146, -11.14, 12.748], [-3.655, -12.115, 12.838], [-2.37, -8.705, 12.817], [-0.524, -12.068, 12.889], [-2.465, -5.758, 13.906], [-5.5, -5.753, 13.912], [-0.93, -6.781, 13.966], [-3.973, -6.78, 13.965], [-4.003, -4.767, 14.046], [-0.968, -4.768, 14.048], [-3.9, -8.903, 14.031], [-2.424, -1.784, 14.079], [-5.461, -1.8, 14.084], [-5.39, -9.931, 14.047], [-0.828, -8.886, 14.04], [-2.35, -9.907, 14.087], [-0.938, -2.779, 14.138], [-3.97, -2.781, 14.138], [-3.859, -10.926, 14.166], [-0.813, -10.908, 14.213], [-3.92, -0.823, 14.268], [-0.886, -0.819, 14.259], [-2.416, -6.826, 15.448], [-5.455, -6.822, 15.451], [-3.938, -7.831, 15.467], [-0.889, -7.832, 15.469], [-2.45, -4.796, 15.494], [-5.489, -4.795, 15.497], [-5.446, -8.857, 15.524], [-2.407, -8.834, 15.541], [-3.964, -3.798, 15.587], [-0.928, -3.796, 15.588], [-5.43, -0.71, 15.63], [-2.389, -10.957, 15.604], [-2.392, -0.708, 15.63], [-5.421, -10.951, 15.597], [-2.451, -2.791, 15.618], [-5.489, -2.792, 15.619], [-3.917, -11.947, 15.66], [-0.878, -11.952, 15.674], [-2.418, -1.74, 17.078], [-2.406, -9.884, 17.043], [-2.428, -5.826, 16.97], [-5.456, -1.738, 17.08], [-5.444, -9.886, 17.02], [-5.466, -5.823, 16.975], [-0.886, -10.886, 17.106], [-0.904, -6.829, 16.975], [-0.902, -2.741, 17.06], [-3.922, -10.888, 17.103], [-3.942, -6.83, 16.973], [-3.94, -2.742, 17.059], [-3.946, -4.832, 17.044], [-3.93, -0.741, 17.115], [-3.926, -8.873, 16.984], [-0.909, -4.832, 17.044], [-0.895, -0.746, 17.121], [-0.889, -8.873, 16.986], [-0.888, -11.94, 18.575], [-0.897, -7.851, 18.476], [-0.904, -3.778, 18.52], [-3.928, -11.94, 18.573], [-3.937, -7.851, 18.476], [-3.942, -3.778, 18.52], [-5.45, -8.86, 18.505], [-5.461, -4.794, 18.484], [-5.444, -0.701, 18.573], [-2.412, -8.856, 18.512], [-2.423, -4.795, 18.482], [-2.406, -0.702, 18.572], [-2.421, -2.766, 18.564], [-2.405, -10.935, 18.534], [-2.418, -6.845, 18.474], [-5.459, -2.766, 18.564], [-5.442, -10.932, 18.529], [-5.456, -6.845, 18.475], [-5.444, -9.899, 20.002], [-5.462, -5.816, 19.97], [-5.45, -1.723, 20.062], [-2.406, -9.899, 20.003], [-2.424, -5.817, 19.969], [-2.412, -1.722, 20.062], [-3.94, -6.826, 19.958], [-3.934, -2.717, 19.992], [-3.92, -10.908, 20.043], [-0.902, -6.826, 19.958], [-0.896, -2.717, 19.992], [-0.88, -10.907, 20.044], [-0.888, -0.721, 20.062], [-0.888, -8.894, 19.958], [-0.904, -4.824, 19.978], [-3.926, -0.72, 20.062], [-3.928, -8.893, 19.958], [-3.942, -4.824, 19.978]]}, "structure_relaxed_in_r2scan": {"lattice_angstrom": [[-6.077, 0.0, 0.0], [0.0, -12.256, 0.0], [-1.471, 1.505, 36.852]], "species": ["V", "V", "H", "H", "H", "H", "H", "H", "H", "H", "V", "V", "H", "H", "V", "V", "H", "H", "H", "H", "H", "H", "V", "V", "H", "H", "H", "H", "H", "H", "V", "V", "H", "H", "V", "V", "H", "H", "V", "V", "H", "H", "H", "H", "V", "V", "H", "H", "H", "H", "V", "V", "H", "H", "O", "O", "O", "O", "Ga", "Ga", "Ga", "Ga", "O", "O", "O", "O", "Ga", "Ga", "Ga", "Ga", "O", "O", "O", "O", "O", "O", "O", "O", "Ga", "Ga", "Ga", "Ga", "O", "O", "O", "O", "Ga", "Ga", "Ga", "Ga", "O", "O", "O", "O", "O", "O", "O", "O", "Ga", "Ga", "Ga", "Ga", "O", "O", "O", "O", "Ga", "Ga", "Ga", "Ga", "O", "O", "O", "O", "O", "O", "O", "O", "Ga", "Ga", "Ga", "Ga", "O", "O", "O", "O", "Ga", "Ga", "Ga", "Ga", "O", "O", "O", "O", "O", "O", "O", "O", "Ga", "Ga", "Ga", "Ga", "O", "O", "O", "O", "Ga", "Ga", "Ga", "Ga", "O", "O", "O", "O", "O", "O", "O", "O", "Ga", "Ga", "Ga", "Ga", "O", "O", "O", "O", "Ga", "Ga", "Ga", "Ga", "O", "O", "O", "O", "O", "O", "O", "O", "Ga", "Ga", "Ga", "Ga", "O", "O", "O", "O", "Ga", "Ga", "Ga", "Ga", "O", "O", "O", "O", "O", "O", "O", "O", "Ga", "Ga", "Ga", "Ga", "O", "O", "O", "O", "Ga", "Ga", "Ga", "Ga", "O", "O", "O", "O", "V", "H", "H", "V", "V", "H", "H", "H", "H", "H", "V", "V", "H", "H", "H", "H", "V", "H", "V", "V", "V", "H", "H", "H", "H", "H", "V", "V", "V", "H", "V", "H", "H", "H", "H", "H", "H", "H", "H", "V", "V", "H", "H", "H", "H", "V", "V", "H", "H", "H", "H", "H", "H", "V", "V", "V", "V", "V", "V", "V", "V", "H", "H", "H", "H", "H", "H", "H", "H", "H", "H", "H", "H", "V", "V", "V", "V", "V", "V", "H", "H", "H", "H", "H", "H", "H", "H", "H", "H", "H", "H", "V", "V", "V", "V", "V", "V", "H", "H", "H", "H", "H", "H", "H", "H", "H", "H", "H", "H"], "cartesian_positions_angstrom": [[-2.522, -5.247, -15.412], [-5.56, -5.247, -15.412], [-0.987, -8.367, -15.406], [-4.025, -8.368, -15.407], [-0.975, -10.353, -15.384], [-4.013, -10.354, -15.385], [-4.044, -6.268, -15.423], [-1.006, -6.267, -15.422], [-3.937, -0.205, -15.349], [-0.898, -0.206, -15.349], [-5.539, -9.376, -15.38], [-2.5, -9.376, -15.38], [-4.042, -4.233, -15.297], [-1.004, -4.233, -15.297], [-2.418, -1.207, -15.306], [-5.456, -1.208, -15.306], [-0.908, -2.212, -15.256], [-3.946, -2.213, -15.256], [-2.57, -6.343, -14.005], [-5.608, -6.343, -14.004], [-2.559, -8.301, -13.934], [-5.598, -8.302, -13.933], [-0.898, -11.375, -13.91], [-3.936, -11.374, -13.912], [-5.558, -4.237, -13.886], [-2.52, -4.237, -13.886], [-5.494, -10.382, -13.877], [-2.456, -10.381, -13.877], [-5.422, -0.135, -13.861], [-2.384, -0.134, -13.861], [-1.032, -7.324, -13.926], [-4.071, -7.325, -13.926], [-5.491, -2.214, -13.718], [-2.453, -2.214, -13.717], [-4.018, -3.248, -13.74], [-0.978, -3.248, -13.74], [-0.639, -0.109, -12.466], [-3.678, -0.11, -12.468], [-2.739, -5.409, -12.509], [-5.777, -5.409, -12.508], [-1.212, -6.357, -12.48], [-4.25, -6.358, -12.48], [-4.16, -10.32, -12.439], [-1.123, -10.32, -12.438], [-5.717, -9.257, -12.461], [-2.678, -9.256, -12.461], [-1.18, -4.33, -12.31], [-4.218, -4.33, -12.31], [-1.16, -8.212, -12.367], [-4.2, -8.213, -12.368], [-2.142, -1.09, -12.245], [-5.181, -1.092, -12.246], [-3.67, -2.171, -11.983], [-0.635, -2.172, -11.99], [-5.882, -5.817, -10.708], [-2.844, -5.817, -10.708], [-4.843, -0.12, -10.632], [-1.805, -0.122, -10.632], [-1.474, -8.857, -10.217], [-4.511, -8.858, -10.217], [-2.9, -2.671, -10.203], [-5.938, -2.67, -10.204], [-6.059, -9.99, -10.043], [-3.02, -9.99, -10.043], [-1.378, -3.687, -9.822], [-4.417, -3.688, -9.82], [-3.241, -11.866, -9.505], [-0.202, -11.866, -9.505], [-4.404, -5.581, -9.492], [-1.366, -5.581, -9.492], [-1.439, -7.54, -8.873], [-4.477, -7.54, -8.874], [-3.102, -1.458, -8.74], [-0.064, -1.458, -8.74], [-1.568, -11.613, -8.119], [-4.607, -11.613, -8.118], [-2.973, -5.492, -8.098], [-6.012, -5.492, -8.098], [-4.6, -1.273, -7.405], [-1.561, -1.273, -7.405], [-3.0, -7.392, -7.439], [-6.038, -7.392, -7.439], [-6.061, -9.307, -7.172], [-3.022, -9.307, -7.172], [-4.576, -3.178, -7.04], [-1.538, -3.178, -7.04], [-1.504, -10.287, -6.816], [-4.543, -10.287, -6.816], [-0.017, -4.16, -6.783], [-3.055, -4.16, -6.783], [-4.53, -7.066, -6.274], [-3.066, -0.883, -6.239], [-1.491, -7.066, -6.274], [-0.027, -0.882, -6.239], [-4.555, -10.731, -5.037], [-3.042, -4.654, -5.017], [-1.517, -10.731, -5.037], [-0.004, -4.654, -5.017], [-4.557, -7.505, -4.484], [-3.038, -1.377, -4.484], [-1.519, -7.505, -4.484], [0.0, -1.377, -4.484], [-4.557, -2.371, -4.196], [-3.038, -8.498, -4.196], [-1.519, -2.371, -4.196], [0.0, -8.498, -4.196], [-4.557, -4.28, -3.866], [-3.038, -10.408, -3.866], [-1.519, -4.28, -3.866], [0.0, -10.408, -3.866], [-4.557, -6.171, -3.178], [-3.038, -0.043, -3.178], [-1.519, -6.171, -3.178], [0.0, -0.043, -3.178], [-4.557, -10.242, -2.462], [-3.038, -4.115, -2.462], [-1.519, -10.242, -2.462], [0.0, -4.115, -2.462], [-4.557, -12.133, -1.775], [-3.038, -6.005, -1.775], [-1.519, -12.133, -1.775], [0.0, -6.005, -1.775], [-4.557, -1.787, -1.445], [-3.038, -7.915, -1.445], [-1.519, -1.787, -1.445], [0.0, -7.915, -1.445], [-4.557, -8.908, -1.156], [-3.038, -2.78, -1.156], [-1.519, -8.908, -1.156], [0.0, -2.78, -1.156], [-4.557, -5.652, -0.616], [-3.038, -11.78, -0.616], [-1.519, -5.652, -0.616], [0.0, -11.78, -0.616], [-4.557, -9.376, 0.616], [-3.038, -3.248, 0.616], [-1.519, -9.376, 0.616], [0.0, -3.248, 0.616], [-4.557, -6.119, 1.156], [-3.038, -12.247, 1.156], [-1.519, -6.119, 1.156], [0.0, -12.247, 1.156], [-4.557, -0.985, 1.445], [-3.038, -7.113, 1.445], [-1.519, -0.985, 1.445], [0.0, -7.113, 1.445], [-4.557, -2.894, 1.775], [-3.038, -9.022, 1.775], [-1.519, -2.894, 1.775], [0.0, -9.022, 1.775], [-4.557, -4.785, 2.462], [-3.038, -10.913, 2.462], [-1.519, -4.785, 2.462], [0.0, -10.913, 2.462], [-4.557, -8.857, 3.178], [-3.038, -2.729, 3.178], [-1.519, -8.857, 3.178], [0.0, -2.729, 3.178], [-4.557, -10.747, 3.866], [-3.038, -4.619, 3.866], [-1.519, -10.747, 3.866], [0.0, -4.619, 3.866], [-4.557, -0.401, 4.196], [-3.038, -6.529, 4.196], [-1.519, -0.401, 4.196], [0.0, -6.529, 4.196], [-4.557, -7.522, 4.484], [-3.038, -1.394, 4.484], [-1.519, -7.522, 4.484], [0.0, -1.394, 4.484], [-4.56, -4.243, 5.019], [-3.031, -10.4, 5.019], [-1.522, -4.252, 5.022], [0.003, -10.406, 5.02], [-4.568, -7.957, 6.246], [-3.007, -1.85, 6.292], [-1.531, -7.967, 6.246], [0.019, -1.845, 6.294], [-6.039, -10.964, 6.752], [-3.011, -10.946, 6.753], [-1.538, -4.694, 6.802], [-4.573, -4.682, 6.799], [-0.012, -5.675, 7.056], [-4.52, -11.911, 7.055], [-3.061, -5.68, 7.062], [-1.49, -11.872, 7.157], [-6.08, -7.542, 7.378], [-3.062, -7.551, 7.385], [-4.527, -1.541, 7.51], [-1.489, -1.542, 7.52], [-0.001, -9.532, 7.978], [-3.083, -9.532, 7.997], [-1.484, -3.427, 8.163], [-4.516, -3.417, 8.161], [-1.542, -7.482, 8.741], [-4.595, -7.536, 8.79], [-3.029, -1.381, 8.936], [-0.006, -1.388, 8.949], [-1.511, -9.374, 9.095], [-4.584, -9.439, 9.27], [-2.875, -3.368, 9.586], [-5.914, -3.353, 9.587], [-4.837, -11.241, 9.628], [-5.891, -5.269, 9.857], [-2.864, -5.281, 9.865], [-1.826, -11.096, 9.824], [-3.333, -0.012, 10.276], [-1.336, -6.284, 10.33], [-4.386, -6.304, 10.333], [-0.235, 0.026, 10.316], [-4.34, -3.174, 10.825], [-1.306, -3.189, 10.827], [-0.764, -9.021, 10.84], [-3.644, -9.059, 10.858], [-2.191, -9.905, 11.632], [-5.417, -6.786, 12.247], [-2.404, -6.764, 12.306], [-0.858, -7.812, 12.438], [-3.937, -7.836, 12.432], [-2.663, -4.686, 12.466], [-5.69, -4.686, 12.467], [-5.265, -0.88, 12.502], [-5.263, -10.958, 12.545], [-2.225, -0.801, 12.622], [-4.198, -3.606, 12.626], [-1.175, -3.624, 12.626], [-2.68, -2.653, 12.623], [-5.725, -2.671, 12.638], [-5.409, -8.844, 12.624], [-2.232, -11.188, 12.816], [-3.811, -12.117, 12.788], [-2.386, -8.685, 12.825], [-0.562, -12.086, 12.867], [-2.493, -5.759, 13.916], [-5.523, -5.758, 13.915], [-0.948, -6.774, 13.951], [-4.001, -6.78, 13.943], [-4.027, -4.768, 14.043], [-0.99, -4.774, 14.048], [-3.901, -8.904, 14.048], [-2.463, -1.766, 14.136], [-5.498, -1.75, 14.129], [-5.399, -9.943, 14.071], [-0.832, -8.888, 14.059], [-2.365, -9.9, 14.122], [-0.962, -2.74, 14.166], [-4.003, -2.741, 14.175], [-3.862, -10.922, 14.151], [-0.829, -10.912, 14.203], [-3.95, -0.8, 14.256], [-0.937, -0.802, 14.276], [-2.434, -6.816, 15.448], [-5.468, -6.817, 15.448], [-3.952, -7.835, 15.493], [-0.9, -7.829, 15.498], [-2.491, -4.808, 15.499], [-5.531, -4.807, 15.496], [-5.462, -8.855, 15.538], [-2.419, -8.816, 15.558], [-4.008, -3.806, 15.609], [-0.976, -3.798, 15.608], [-5.44, -0.699, 15.646], [-2.395, -10.945, 15.62], [-2.406, -0.704, 15.641], [-5.427, -10.928, 15.611], [-2.492, -2.793, 15.636], [-5.526, -2.786, 15.632], [-3.916, -11.93, 15.667], [-0.882, -11.937, 15.689], [-2.443, -1.744, 17.095], [-2.423, -9.874, 17.056], [-2.451, -5.825, 16.988], [-5.477, -1.74, 17.095], [-5.454, -9.878, 17.052], [-5.487, -5.824, 16.989], [-0.896, -10.87, 17.117], [-0.928, -6.822, 16.996], [-0.929, -2.738, 17.068], [-3.935, -10.875, 17.111], [-3.968, -6.825, 16.993], [-3.969, -2.74, 17.069], [-3.974, -4.838, 17.056], [-3.952, -0.735, 17.117], [-3.94, -8.874, 16.997], [-0.937, -4.837, 17.054], [-0.917, -0.744, 17.128], [-0.9, -8.873, 16.998], [-0.893, -11.938, 18.584], [-0.916, -7.863, 18.496], [-0.937, -3.777, 18.53], [-3.933, -11.938, 18.585], [-3.954, -7.862, 18.495], [-3.977, -3.78, 18.53], [-5.468, -8.858, 18.538], [-5.494, -4.788, 18.492], [-5.455, -0.693, 18.584], [-2.43, -8.855, 18.539], [-2.455, -4.788, 18.493], [-2.418, -0.693, 18.582], [-2.451, -2.77, 18.578], [-2.414, -10.933, 18.546], [-2.44, -6.852, 18.488], [-5.49, -2.767, 18.577], [-5.45, -10.934, 18.545], [-5.478, -6.852, 18.487], [-5.455, -9.911, 20.026], [-5.494, -5.814, 19.981], [-5.47, -1.718, 20.073], [-2.417, -9.909, 20.026], [-2.454, -5.815, 19.982], [-2.432, -1.717, 20.074], [-3.973, -6.83, 19.98], [-3.957, -2.706, 20.0], [-3.927, -10.91, 20.063], [-0.935, -6.831, 19.98], [-0.92, -2.706, 20.0], [-0.889, -10.909, 20.062], [-0.903, -0.723, 20.068], [-0.902, -8.903, 19.989], [-0.94, -4.819, 19.991], [-3.942, -0.723, 20.069], [-3.941, -8.903, 19.989], [-3.977, -4.82, 19.992]]}}], "notes_on_the_results": {"notes": ["at electron barriers under 0.31 eV the Fermi level is inside r²SCAN's own conduction band, whose electrons may hold the barrier up", "the search could add or remove atoms at the chemical potentials given, as if from a reservoir, and the interface energy includes what that gained; had the two crystals been their only source, with pure elements left over, the same cells would give 1.56 J/m², or less if those elements reacted in turn", "the valence edge is the highest level on the k-mesh, without spin–orbit coupling, so the gap and the hole barrier may be a little over this method's converged values"]}, "run_times": ["structure search with the learned potential PET-MAD, 6 runs (307 to 328 atoms): 1,516 to 2,607 s each on 16 vCPUs (AMD EPYC).", "r²SCAN relaxation, 2 runs (312 to 323 atoms): 686 to 1,169 s each on 16 vCPUs (Intel Xeon).", "r²SCAN single point (312 atoms): 1,464 s on 16 vCPUs (Intel Xeon).", "r²SCAN single point (323 atoms): 231 s on 16 vCPUs (Intel Xeon)."]}